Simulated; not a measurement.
{"formula": "Hf2NiCu3In2", "space_group": "P3m1", "property": "optical response and colour of a metal", "method": {"name": "r²SCAN", "program": "dft", "known_error": "In our tests on 21 metals, its reflectance near 633 nm missed the measured one by 4 percentage points in the median, but by 19 to 28 in copper, TiN and AuAl₂, and in an earlier test by 38 in VN."}, "notes": ["The spectrum is that of independent particles, without local fields or spin–orbit coupling. The free electrons' damping isn't calculated, but taken as 0.1 eV. The transitions between bands are smeared by 0.1 eV, and their lifetimes, which would smooth peaks and dips, are left out.", "A reflectance is a flat surface's at normal incidence, and the colour is that of its mirror reflection in daylight. They and ε are means over polarisations. The film is free-standing and has that mean ε, and the sunlight is AM1.5G. The sphere is far smaller than the wavelength, and a value for a range is a mean over photon energy. The dip is the lowest clear local minimum from 390 to 750 nm, and its place is only rough.", "r²SCAN puts the filled d bands of Cu too high, so any transitions from them begin too low, in a true metal by some tenths of an eV.", "The lowest plasmon is taken as the first energy at which ε₁ rises through zero with an ε₂ under 2, or under 5 if that zero is sharp. The strongest peak of energy loss can lie far higher. Over 8 eV ε₁ often grazes zero, so the plasmon can be many eV wide, and another zero could have counted. Its energy hasn't been tested against measurement."], "structure": {"cell": {"a": 4.347, "c": 7.925}, "sites": [["Hf", "1a", 0, 0, 0], ["Hf", "1b", "1/3", "2/3", 0.4926], ["Ni", "1a", 0, 0, 0.3333], ["Cu", "1a", 0, 0, 0.6477], ["Cu", "1b", "1/3", "2/3", 0.1535], ["Cu", "1b", "1/3", "2/3", 0.845], ["In", "1c", "2/3", "1/3", 0.253], ["In", "1c", "2/3", "1/3", 0.7522]], "relaxed_in": "r²SCAN", "starting_structure": "a calculated one from the Open Quantum Materials Database"}, "values": {"unscreened_plasma_energy_of_free_electrons_eV": 3.31, "least_unscreened_plasma_energy_over_polarisations_eV": 2.39, "polarisation_of_plasmon_and_onset": "across c", "lowest_plasmon_eV": 13.6, "interband_onset_eV": null, "reflectance_percent": {"450 nm": 47, "550 nm": 51, "633 nm": 48, "650 nm": 47}, "permittivity_at_633_nm": {"ε1": 11, "ε2": 20}, "dip_in_reflectance": {"wavelength_nm": 730, "reflectance_percent": 43}, "interband_ε2": {"0.5 eV": 46, "0.75 eV": 34, "1 eV": 26, "1.25 eV": 21, "1.5 eV": 17, "2 eV": 21, "3 eV": 14, "5 eV": 10}, "colour_CIELAB": {"L*": 76, "a*": -4, "b*": 3, "C*": 5}, "sunlight_absorbed_by_an_opaque_piece_percent": 49, "daylight_through_a_10_nm_film_percent": 21, "width_of_hyperbolic_range_eV": 0.0, "absorption_of_a_small_sphere_in_water_um2_per_um3": {"400 to 700 nm": 12, "700 to 1350 nm": 6.1}, "mean_interband_ε2_from_800_to_2500_nm": 27}, "ground_state": {"method": "r²SCAN", "program": "dft", "energy_above_hull_meV_per_atom": 17, "magnetic_order": "none"}, "notes_on_the_results": {"notes": ["The free electrons' plasma energy is 3.31 eV (3.7 across c and 2.4 along c). The plasmon is given for light polarised across c, where the crystal conducts best. That polarisation's ε₁ first rises through zero at 0.87 eV, but with an ε₂ of 29 that is too damped to count as a plasmon. The lowest zero that is sharp, or has little loss, is the plasmon at 13.60 eV.", "Up to 8 eV, the mean ε₂ of the transitions between bands has a local peak of 21 at 2.2 eV. For light polarised across c, the ε₂ of the transitions between bands is already over 1 at 0.3 eV, the lowest energy that is looked at, so no onset is given. A clear window, in which it stays under 1 just above the plasmon, is looked for only where the plasmon lies under 5 eV.", "At 633 nm, depending on the polarisation, it reflects 51% across c and 43% along c, a contrast of 8 points.", "Between 0.5 and 5 eV, a small sphere of it in water absorbs with its most prominent peak at 1.60 eV, where its cross-section for each volume is 8.3 μm² per μm³ and ε is 1.9 + 13i for the polarisation that absorbs most. By 5 eV that cross-section has risen further, to 55. The sphere's plasmon needs ε₁ near −3.5 and a small ε₂.", "From 3.33 eV to 4.12 eV, ε₁ is negative for one polarisation and positive for another, and that is the widest of several such stretches. But to count as hyperbolic it has to be larger in size than ε₂ in both, and no such range is 0.05 eV wide. Within that stretch it comes nearest at 3.76 eV, where ε is 3.2 + 13i across c and −3.8 + 15i along c."]}, "run_times": {"this_property": ["r²SCAN single point with independent-particle optics (8 atoms, 576 k-points, 133 bands, k·p interpolation between the k-points): 81 s on 4 vCPUs (AMD EPYC)."]}}